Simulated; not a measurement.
{"formula": "C10H20I8S4", "space_group": "P-1", "property": "refractive index and optical absorption", "method": {"name": "r²SCAN+rVV10 by independent particles, moved to HSE06's gap, without excitons, local fields, phonons or spin–orbit coupling", "program": "dft", "known_error": "In our tests on three crystals of molecules or rare-gas atoms the refractive index was 6 to 9% too high, partly because their relaxed cells are denser than the measured ones."}, "notes": ["Local fields, which are strong in a molecule or a molecular ion, would lower the index most along its bonds, and can halve the birefringence. If p, d or f levels of I form a band edge, spin–orbit coupling mixes them, which can brighten a weak or forbidden transition, though not one that parity forbids, and can shrink the spread between polarisations.", "The onsets rest on HSE06's gap, which is too narrow in such crystals, and leave out excitons, which lower a real edge and so take back much of that error, or reverse it. In our two tests, that gap lay 0.3 and 0.4 eV above the measured edge of absorption.", "Coordinates of k are in the reciprocal axes of the conventional cell.", "The remaining notes are on the crystal's structure and ground state.", "In a crystal of molecules, the gap in r²SCAN+rVV10 was typically 35 to 45% narrower than by G₀W₀ in our tests.", "With spin–orbit coupling a gap in r²SCAN+rVV10 is usually too narrow, so it needn't be nearer the real one than the gap without."], "caution": "Some of these results are doubtful; see the notes after them.", "structure": {"cell": {"a": 8.367, "b": 8.976, "c": 10.145, "alpha": 65.22, "beta": 79.14, "gamma": 82.7}, "sites": [["C", "2i", 0.0586, 0.1775, 0.3157], ["C", "2i", 0.1082, 0.7434, 0.7193], ["C", "2i", 0.2212, 0.3322, 0.0278], ["C", "2i", 0.3447, 0.4892, 0.7614], ["C", "2i", 0.3451, 0.4548, 0.9219], ["H", "2i", 0.0694, 0.1452, 0.4303], ["H", "2i", 0.08, 0.0662, 0.2945], ["H", "2i", 0.0976, 0.3759, 0.0035], ["H", "2i", 0.124, 0.7264, 0.8293], ["H", "2i", 0.2019, 0.8236, 0.641], ["H", "2i", 0.2458, 0.2111, 0.0242], ["H", "2i", 0.3242, 0.5693, 0.938], ["H", "2i", 0.3844, 0.3799, 0.7399], ["H", "2i", 0.4248, 0.5878, 0.6884], ["H", "2i", 0.468, 0.4055, 0.9455], ["S", "2i", 0.1423, 0.5443, 0.7085], ["S", "2i", 0.225, 0.3112, 0.213], ["I", "2i", 0.195, 0.6663, 0.4023], ["I", "2i", 0.2291, 0.8274, 0.0929], ["I", "2i", 0.2476, 0.1483, 0.6625], ["I", "2i", 0.4798, 0.0828, 0.2818]], "relaxed_in": "r²SCAN+rVV10", "starting_structure": "a measured one from the Crystallography Open Database"}, "values": {"refractive_index_at_long_wavelengths": 2.19, "electronic_permittivity": 4.8, "refractive_index_at_589_nm": 2.4, "refractive_index_at_589_nm_by_polarisation": {"at 32° from b": 1.83, "at 47° from c": 2.48, "at 52° from c": 2.78}, "birefringence_at_long_wavelengths": 0.685, "birefringence_at_589_nm": 0.949, "abbe_number": 6.3, "onset_of_direct_absorption_at_1_per_μm_eV": 2.87, "onset_above_band_gap_eV": 0.09, "onset_of_direct_absorption_at_10_per_μm_eV": 3.21, "direct_absorption_at_589_nm_per_μm": 0, "efficiency_of_an_ideal_solar_cell_0.5_μm_thick_by_direct_absorption_percent": 5.8}, "ground_state": {"method": "r²SCAN+rVV10", "program": "dft", "energy_above_hull_meV_per_atom": 35, "magnetic_order": "none"}, "notes_on_the_results": {"notes": ["Every transition is moved up by 0.67 eV, which makes the least direct gap 2.84 eV, as in HSE06. The band gap in HSE06 is 2.78 eV, and without phonons nothing is absorbed between the two.", "The transition across r²SCAN+rVV10's least direct gap, at a point near k = (0.33, −0.08, 0.42), is weak: its Kane energy 2|p|²/m is 0.04 eV, as a mean over polarisations. The first transition at that point whose mean Kane energy is 1 eV or more lies 0.75 eV higher.", "Some polarisation reaches 1 per μm at 2.84 eV, and at 3.08 eV all of them do, a spread of 0.24 eV. The first polarisation lies at 60° from a and the last at 32° from b, 81° apart.", "Up to 10 eV, the mean ε₂, smoothed by 0.1 eV, has peaks of 14 at 3.7 eV and 1.4 at 6.1 eV.", "Sunlight (AM1.5G) offers 3.2 mA/cm² above the band gap of 2.78 eV, of which a film 500 nm thick on a mirror, with no reflection at its front, absorbs 2.5 by direct transitions. With only the radiative loss of a perfect absorber with that gap, a film's efficiency would be 5.8%.", "Spin–orbit coupling, which is left out, narrows the least direct gap by 0.20 eV, and may move the onsets by as much. The Abbe number would be lower, with the edge so near to blue light."]}, "run_times": {"this_property": ["HSE06 single point with band energies (42 atoms, 18 k-points, bands at 8 k-points): 61 s on 32 vCPUs (Intel Xeon).", "r²SCAN+rVV10 single point with independent-particle optics (42 atoms, 36 k-points, 248 bands, k·p interpolation between the k-points): 33 s on 16 vCPUs (AMD EPYC).", "r²SCAN+rVV10 single point with independent-particle optics (42 atoms, 36 k-points, 1 k-point for the optics, 62 empty bands): 45 s on 16 vCPUs (Intel Xeon).", "Together these used 53 vCPU-minutes."]}}